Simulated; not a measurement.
{"formula": "Y3Cu4Ge2", "space_group": "P-62m", "property": "optical response and colour of a metal", "method": {"name": "r²SCAN", "program": "dft", "known_error": "In our tests on 21 metals, its reflectance near 633 nm missed the measured one by 4 percentage points in the median, but by 19 to 28 in copper, TiN and AuAl₂, and in an earlier test by 38 in VN."}, "notes": ["The spectrum is that of independent particles, without local fields or spin–orbit coupling. The free electrons' damping isn't calculated, but taken as 0.1 eV. The transitions between bands are smeared by 0.1 eV, and their lifetimes, which would smooth peaks and dips, are left out.", "A reflectance is a flat surface's at normal incidence, and the colour is that of its mirror reflection in daylight. They and ε are means over polarisations. The film is free-standing and has that mean ε, and the sunlight is AM1.5G. The sphere is far smaller than the wavelength, and a value for a range is a mean over photon energy. The dip is the lowest clear local minimum from 390 to 750 nm, and its place is only rough.", "r²SCAN puts the filled d bands of Cu too high, so any transitions from them begin too low, in a true metal by some tenths of an eV.", "The lowest plasmon is taken as the first energy at which ε₁ rises through zero with an ε₂ under 2, or under 5 if that zero is sharp. The strongest peak of energy loss can lie far higher. Over 8 eV ε₁ often grazes zero, so the plasmon can be many eV wide, and another zero could have counted. Its energy hasn't been tested against measurement."], "values": {"unscreened_plasma_energy_of_free_electrons_eV": 3.84, "least_unscreened_plasma_energy_over_polarisations_eV": 3.48, "polarisation_of_plasmon_and_onset": "along c", "lowest_plasmon_eV": 14.52, "interband_onset_eV": null, "reflectance_percent": {"450 nm": 48, "550 nm": 46, "633 nm": 45, "650 nm": 45}, "permittivity_at_633_nm": {"ε1": 5.2, "ε2": 15}, "dip_in_reflectance": {"wavelength_nm": 580, "reflectance_percent": 45}, "interband_ε2": {"0.5 eV": 21, "0.75 eV": 17, "1 eV": 20, "1.25 eV": 15, "1.5 eV": 15, "2 eV": 15, "3 eV": 13, "5 eV": 7.3}, "colour_CIELAB": {"L*": 74, "a*": -1, "b*": -2, "C*": 3}, "sunlight_absorbed_by_an_opaque_piece_percent": 50, "daylight_through_a_10_nm_film_percent": 27, "width_of_hyperbolic_range_eV": 0.0, "absorption_of_a_small_sphere_in_water_um2_per_um3": {"400 to 700 nm": 15, "700 to 1350 nm": 7.1}, "mean_interband_ε2_from_800_to_2500_nm": 17}, "structure": {"cell": {"a": 6.81, "c": 4.102}, "sites": [["Y", "3f", 0.4066, 0, 0], ["Cu", "1a", 0, 0, 0], ["Cu", "3g", 0.7692, 0, 0.5], ["Ge", "2d", "1/3", "2/3", 0.5]], "relaxed_in": "r²SCAN", "starting_structure": "a calculated one from the Alexandria database"}, "ground_state": {"method": "r²SCAN", "program": "dft", "energy_above_hull_meV_per_atom": 56, "magnetic_order": "none"}, "notes_on_the_results": {"notes": ["The free electrons' plasma energy is 3.84 eV (3.5 across c and 4.5 along c). The plasmon is given for light polarised along c, where the crystal conducts best. That polarisation's ε₁ first rises through zero at 1.55 eV, but with an ε₂ of 12 that is too damped to count as a plasmon. The lowest zero that is sharp, or has little loss, is the plasmon at 14.52 eV.", "Up to 8 eV, the mean ε₂ of the transitions between bands has a local peak of 11 at 4.4 eV. For light polarised along c, the ε₂ of the transitions between bands is already over 1 at 0.3 eV, the lowest energy that is looked at, so no onset is given. A clear window, in which it stays under 1 just above the plasmon, is looked for only where the plasmon lies under 5 eV.", "Between 0.5 and 5 eV, a small sphere of it in water absorbs with its most prominent peak at 3.40 eV, where its cross-section for each volume is 36 μm² per μm³ and ε is −1.0 + 9.0i for the polarisation that absorbs most. By 5 eV that cross-section has risen further, to 70. The sphere's plasmon needs ε₁ near −3.5 and a small ε₂.", "From 2.65 eV to 3.46 eV, ε₁ is negative for one polarisation and positive for another, and that is the widest of several such stretches. But to count as hyperbolic it has to be larger in size than ε₂ in both, and no such range is 0.05 eV wide. Within that stretch it comes nearest at 3.16 eV, where ε is −3.8 + 12i across c and 3.5 + 11i along c."]}, "run_times": {"this_property": ["r²SCAN single point with independent-particle optics (9 atoms, 539 k-points, 134 bands, k·p interpolation between the k-points): 1.8 min on 4 vCPUs (AMD EPYC)."]}}